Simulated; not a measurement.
{"formula": "C8H18Cu3N12O6S2", "space_group": "P-1", "property": "effective masses", "method": {"name": "r²SCAN+rVV10 without spin–orbit coupling or phonons, as the bare bands' conductivity masses, averaged over each edge's carriers at 300 K", "program": "The DFT code and BoltzTraP2 26.3.1", "known_error": "We have no test on magnets or on bands as narrow as its electrons' and holes', whose masses depend strongly on the functional, and whose real carriers often hop as small polarons."}, "notes": ["A carrier's mass is the harmonic mean over directions.", "The distance to the next band is the least at one k-point, among the states within 0.1 eV of the edge.", "A density-of-states mass is that of one band with both spins which would hold as many carriers.", "The moments are held in their order, which a real crystal may have lost at 300 K. Another order, even of nearly the same energy, can halve or double a heavy mass.", "Values are capped at 50 mₑ. A heavier mass is only rough, and the interpolation's noise can make it far too light.", "Coordinates of k are in the reciprocal axes of the conventional cell.", "The remaining notes are on the crystal's structure and ground state.", "r²SCAN makes azides too stable beside N₂. So an azide can seem stable though the real one would release energy by giving off N₂.", "Without a U, the gap in r²SCAN+rVV10 of a compound with moments on an open d shell can be several times too narrow.", "r²SCAN+rVV10 can choose the wrong magnetic order, or give one to a crystal that really has none."], "caution": "Some of these results are doubtful; see the notes after them.", "structure": {"cell": {"a": 8.306, "b": 8.436, "c": 9.187, "alpha": 91.64, "beta": 110.82, "gamma": 115.69}, "sites": [["Cu", "1a", 0, 0, 0], ["Cu", "2i", 0.3158, 0.3146, 0.9367], ["C", "2i", 0.031, 0.63, 0.7549], ["C", "2i", 0.0677, 0.9137, 0.3132], ["C", "2i", 0.2089, 0.959, 0.4841], ["C", "2i", 0.2834, 0.6496, 0.2322], ["O", "2i", 0.1012, 0.2195, 0.7275], ["O", "2i", 0.1118, 0.3312, 0.0418], ["O", "2i", 0.1286, 0.0127, 0.2241], ["N", "2i", 0.2527, 0.0723, 0.9806], ["N", "2i", 0.3362, 0.589, 0.6087], ["N", "2i", 0.3864, 0.5709, 0.7373], ["N", "2i", 0.3786, 0.0493, 0.0796], ["N", "2i", 0.4347, 0.5495, 0.8726], ["N", "2i", 0.4966, 0.0241, 0.1696], ["H", "2i", 0.0123, 0.4359, 0.3665], ["H", "2i", 0.1106, 0.5764, 0.8425], ["H", "2i", 0.117, 0.7756, 0.7733], ["H", "2i", 0.1852, 0.8382, 0.5318], ["H", "2i", 0.1729, 0.6756, 0.1451], ["H", "2i", 0.1867, 0.0476, 0.5553], ["H", "2i", 0.3243, 0.7129, 0.3538], ["H", "2i", 0.3586, 1.0309, 0.4942], ["H", "2i", 0.4132, 0.6954, 0.207], ["S", "2i", 0.1862, 0.4121, 0.2189]], "relaxed_in": "r²SCAN+rVV10", "starting_structure": "a measured one from the Crystallography Open Database"}, "values": {"electron_mass_mₑ": "over 50", "electron_masses_by_direction_mₑ": {"at 13° from the normal to the bc plane": "over 50", "at 9° from [01−1]": "over 50", "at 10° from [011]": "over 50"}, "electron_density_of_states_mass_mₑ": 10, "effective_density_of_conduction_states_at_300_K_per_cm3": 8.3e+20, "conduction_bottom_at": "zone-boundary point k = (0, 0.5, 0)", "distance_to_the_next_conduction_band_of_its_spin_eV": 0.12, "distance_to_the_conduction_bottom_of_the_other_spin_eV": 2.61, "hole_mass_mₑ": 8.0, "hole_masses_by_direction_mₑ": {"at 15° from the normal to the bc plane": 4.2, "at 20° from [01−1]": 11, "at 19° from [011]": 23}, "hole_density_of_states_mass_mₑ": 3.8, "effective_density_of_valence_states_at_300_K_per_cm3": 1.9e+20, "valence_top_at": "Γ", "distance_to_the_next_valence_band_of_its_spin_eV": 0.02, "distance_to_the_valence_top_of_the_other_spin_eV": 0.17}, "ground_state": {"method": "r²SCAN+rVV10", "program": "dft", "energy_above_hull_meV_per_atom": 371, "magnetic_order": "ferromagnetic", "kind_of_order_is_decided_in_this_method": false}, "notes_on_the_results": {"notes": ["Electrons, whose edge lies at the zone-boundary point k = (0, 0.5, 0): 68 mₑ at 13° from the normal to the bc plane, 89 at 9° from [01−1] and 840 at 10° from [011], with a harmonic mean of 110. Their density-of-states mass, that of one band with both spins which would hold as many carriers as all their valleys do, is 10.3 mₑ. At the edge's own wavevector, the next band of its spin lies 0.19 eV higher. Among the states within 0.1 eV of the edge, that vertical distance falls to about 0.12 eV. The other spin's edge lies about 2.61 eV higher.", "HSE06 puts the conduction bottom at Γ, so the electrons' masses may differ from these.", "The gap of these bands, 1.09 eV, is well under HSE06's, 2.92, but HSE06 can overstate the gaps of such compounds, so either may be the nearer.", "The remaining notes are on the crystal's structure and ground state.", "Its volume ends 7% smaller than in the measured structure from which it began. The calculation leaves out thermal and zero-point expansion.", "The magnetic order is undecided, since the lowest states are too close to rank with confidence."]}, "run_times": {"this_property": ["r²SCAN+rVV10 single point with band energies, 4 runs (49 atoms, 80 k-points, spin-polarised): from 53 s (bands at 51 k-points) to 2.3 min (bands at 255 k-points) on 16 vCPUs (AMD EPYC), summing to 7.4 min.", "BoltzTraP2, band interpolation and Boltzmann transport (49 atoms, 9 bands, 266 irreducible k-points): 5 s on 4 vCPUs (Intel Xeon).", "Together these used 2.0 vCPU-hours."]}}